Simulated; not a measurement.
{"formula": "Ba6Sn2N", "space_group": "P2_1/c", "property": "band gap", "method": {"name": "HSE06, without phonons or spin–orbit coupling, but for the values that name the coupling", "program": "dft", "known_error": "We have no test on such magnets, and in our tests on 44 magnetic insulators of 3d metals HSE06 missed the measured gap by 0.7 eV on average."}, "notes": ["Whether the gap is direct is judged in the zone of the magnetic cell, which is twice as large as the crystal's primitive cell and folds its bands.", "That is with the moments along c, and is only an estimate, since a magnet's band edges may be other states in the two methods.", "The remaining notes are on the crystal's structure and ground state.", "r²SCAN can choose the wrong magnetic order, or give one to a crystal that really has none."], "caution": "The crystal's structure or ground state is in some doubt; see the notes after the results.", "structure": {"cell": {"a": 7.964, "b": 7.929, "c": 13.79, "beta": 125.28}, "sites": [["Ba", "4e", 0.1751, 0.0053, 0.2371], ["Ba", "4e", 0.2401, 0.7339, 0.031], ["Ba", "4e", 0.2973, 0.211, 0.0332], ["Sn", "4e", 0.2554, 0.023, 0.7496], ["N", "2a", 0, 0, 0]], "relaxed_in": "r²SCAN", "starting_structure": "a calculated one from the Alexandria database"}, "values": {"band_gap_eV": 0.44, "gap_type": "direct", "least_direct_gap_eV": 0.44, "band_gap_with_spin_orbit_eV": 0.38}, "ground_state": {"method": "r²SCAN", "program": "dft", "energy_above_hull_meV_per_atom": 0, "band_gap_eV": 0.32, "band_gap_with_spin_orbit_eV": 0.26, "magnetic_order": "antiferromagnetic"}, "notes_on_the_results": {"notes": ["The gap with spin–orbit coupling is HSE06's, less the 0.06 eV that the coupling takes from the gap in r²SCAN on this structure.", "The coupling changes the ground state's gap by at most a third, and on average narrows its direct gaps by under a third of the least one, so the bands are taken not to be inverted by it.", "The remaining notes are on the crystal's structure and ground state.", "Each spin is spread over several atoms or lies between them. The spin density's absolute value adds up to 0.97 μB per formula unit, and the moments within atomic spheres, without their signs, to 0.15. The state that counts as parallel spins has a net moment of 1.00 μB per formula unit.", "The ground state's band edges weren't searched for again with spin–orbit coupling, so its gap with that may be too wide."]}, "run_times": {"this_property": ["HSE06 single point with band energies (36 atoms, 4 k-points, bands at 6 k-points, spin-polarised): 3.4 min on 32 vCPUs (Intel Xeon)."]}}